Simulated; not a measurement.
{"reaction": "BCl2(Me-amd) → BCl(Me-amd) + Cl", "what": "Loss of Cl from dichloro(N,N'-dimethylacetamidinato)borane as a radical, in the gas", "ligands": {"Me-amd": "N,N'-dimethylacetamidinato"}, "about": "Each species is calculated as one uncharged molecule in vacuum, in its lowest form found, whatever its form in a real solid, liquid or vapour. Molecules are chosen to fill series, and some have never been made.", "series": ["Loss of Cl from MCl2(Me-amd) as a radical, in the gas", "Loss of Cl from BCl2Z as a radical, in the gas"], "method": {"program": "The DFT code, in Gaussian basis sets, with all electrons and scalar relativity (X2C).", "structures": "Shapes, conformers and spins were searched with the learned potential OrbMol-v2. The lowest few of each spin were then relaxed in PBE0-D3(BJ), which also gave the harmonic vibrations. That used x2c-TZVPPall on C and H, and the energies' basis on other atoms.", "energies": "Single points on those structures, each with a search for lower electronic states, in x2c-TZVPPall (quadruple zeta from K on) with added diffuse functions, and with no counterpoise correction. Open shells are unrestricted, and so is a singlet where that lowers it. Each species has the spin that is lowest in ωB97M-V, which is the main method. ωB97M(2) is a double hybrid.", "CCSD(T)": "On restricted Hartree–Fock orbitals, in x2c-TZVPPall, plus MP2's change on going to x2c-QZVPPall with added diffuse functions. Hf to Hg instead have cc-pwCVTZ-PP and cc-pwCVQZ-PP, with core potentials. The valence is correlated, with any shells just under it, and the rest is frozen. It isn't extrapolated to a complete basis.", "thermal_terms": "An ideal gas at 1 bar, of rigid rotors with PBE0-D3(BJ)'s unscaled harmonic vibrations. The entropy of modes under about 100 cm⁻¹ is damped by Grimme's formula. Only one conformer counts, so entropies and free energies of floppy molecules are rough. All the methods share these terms, and the spin–orbit shift.", "charges_and_bond_orders": "Intrinsic charges and spin populations come from the DFT code's own form of intrinsic atomic orbitals, and bond orders are Wiberg–Mayer indices in similar orbitals.", "spin_orbit_coupling": "Only degenerate radicals' first-order lowering is counted, from their PBE0 orbitals, or for a free atom from the DFT code's built-in PBE atom."}, "check_against_measurements": "This reaction counts as unchecked, as the check had too few cases like it. On 36 measured main-group bond enthalpies (nearly all to H, halogens or alkyls, and none of them to Ga or In), ωB97M-V is off by a mean of 10 kJ/mol (3.1%), and passes the marks that were set beforehand.", "check_of_the_search": "Of 139 random reactions that were searched again, with 2.5 times the effort and other random starts, 0 of 263 species and 2 of 32 saddles came out over 4 kJ/mol lower. The largest fall in a barrier was 41 kJ/mol (13%). The reaction enthalpies moved by a mean of 0.1 kJ/mol (0.04%). That leaves out 1 whose repeat hadn't ended.", "products_less_reactants": {"enthalpy_at_298_K_kJ_per_mol": {"ωB97M-V": 437.1, "PBE0-D3(BJ)": 425.6, "r²SCAN-D4": 422.1, "ωB97M(2)": 437.2, "CCSD(T)": 429.6}, "agreement": "The 5 values agree on its sign. They span 15 kJ/mol, or 3% of ωB97M-V's.", "its_parts_kJ_per_mol": {"ωB97M-V electronic energy": 446.2, "spin–orbit shift": -3.7, "PBE0-D3(BJ) zero-point energy": -7.6, "heating to 298 K": 2.1}, "PBE0-D3(BJ)_entropy_at_298_K_J_per_mol_K": 143, "ωB97M-V_Gibbs_energy_at_1_bar_kJ_per_mol": {"298 K": 394, "500 K": 363, "700 K": 332}, "D3(BJ)_dispersion's_part_of_PBE0's_value_kJ_per_mol": 10.3}, "the_broken_bond_in_PBE0-D3(BJ)": {"ligand": "Cl", "distances_Å": {"B–Cl": 1.819}, "bond_order": 1.0, "relaxed_force_constant_N_per_m": 251, "ligand's_intrinsic_charge_e": -0.21, "ligand's_Bader_charge_e": -0.73, "electronic_energy_to_part_the_unrelaxed_fragments_kJ_per_mol": 493, "their_relaxation_afterwards_kJ_per_mol": {"the rest": -59, "the ligand": 0}}, "ceilings_on_the_rate": {"method": "A rough ceiling, as no path was searched: the equilibrium constant, times the rate at which the two products would rejoin if every collision of hard spheres 5 Å across did so, and at most kT/h. A barrier to rejoining, a change of spin or the need to line up makes the real rate lower, perhaps by powers of ten. It's the forward rate alone, in the high-pressure limit, so a small molecule at a reactor's pressure can be far slower, and a surface far faster. The rates aren't checked against measurements, and an error of 10 kJ/mol changes one 8-fold at 300 °C. The methods share their entropies, whose error can be tenfold too, and isn't in the spread.", "200 °C": {"log10_of_the_rate_per_s": {"ωB97M-V": -30.7, "PBE0-D3(BJ)": -29.4, "r²SCAN-D4": -29.1, "ωB97M(2)": -30.7, "CCSD(T)": -29.9}, "spread_across_methods_in_powers_of_ten": 1.7, "in_ωB97M-V": {"set_by": "the products' parting", "ΔH_kJ_per_mol": 437, "log10_of_the_prefactor_of_exp(−ΔH/RT)_per_s": 17.6}}, "300 °C": {"log10_of_the_rate_per_s": {"ωB97M-V": -22.3, "PBE0-D3(BJ)": -21.2, "r²SCAN-D4": -20.9, "ωB97M(2)": -22.3, "CCSD(T)": -21.6}, "spread_across_methods_in_powers_of_ten": 1.4, "in_ωB97M-V": {"set_by": "the products' parting", "ΔH_kJ_per_mol": 437, "log10_of_the_prefactor_of_exp(−ΔH/RT)_per_s": 17.6}}, "400 °C": {"log10_of_the_rate_per_s": {"ωB97M-V": -16.3, "PBE0-D3(BJ)": -15.4, "r²SCAN-D4": -15.2, "ωB97M(2)": -16.3, "CCSD(T)": -15.7}, "spread_across_methods_in_powers_of_ten": 1.2, "in_ωB97M-V": {"set_by": "the products' parting", "ΔH_kJ_per_mol": 437, "log10_of_the_prefactor_of_exp(−ΔH/RT)_per_s": 17.6}}}, "species": [{"species": "BCl2(Me-amd)", "name": "dichloro(N,N'-dimethylacetamidinato)borane", "formula": "C4H9BCl2N2", "spin": "singlet", "starts_relaxed": {"by the learned potential": 24, "by DFT, until clearly higher": 1}, "in_PBE0-D3(BJ)": {"bonds_to_the_centre": [{"ligand": "Cl", "count": 2, "distances_Å": {"B–Cl": 1.819}, "bond_order": 1.0, "relaxed_force_constant_N_per_m": 251, "ligand's_intrinsic_charge_e": -0.21}, {"ligand": "Me-amd", "count": 1, "binds": "by 2 of its 2 possible donor atoms", "distances_Å": {"B–N": [1.567, 1.57]}, "sum_of_those_bonds'_orders": 1.51, "ligand's_intrinsic_charge_e": 0.17}], "angles_degrees": {"Cl–B–Cl": [114], "Cl–B–N": [113, 114, 115], "N–B–N": [82]}, "centre's_charge_e": {"intrinsic": 0.25, "Bader": 2.13}, "dipole_moment_D": 6.47, "highest_filled_level_eV": -6.86, "orbital_gap_eV": 6.29, "zero_point_energy_kJ_per_mol": 365.5, "entropy_at_298_K_J_per_mol_K": 440, "strongest_harmonic_infrared_bands_[cm⁻¹,km/mol]": [[841, 306], [966, 256], [1627, 351], [1673, 69], [3036, 100]], "atoms_Å": "B 0.000 0.000 0.000; Cl 1.166 0.276 1.369; Cl -0.817 -1.625 0.031; C 1.804 0.293 -2.103; N 0.569 0.428 -1.399; C -0.351 1.378 -1.434; C -0.614 2.393 -2.476; N -0.980 1.189 -0.285; C -2.282 1.594 0.140; H 1.943 -0.743 -2.415; H 1.817 0.925 -2.993; H 2.646 0.575 -1.464; H -0.359 3.386 -2.101; H -1.672 2.397 -2.740; H -0.029 2.194 -3.372; H -2.650 2.419 -0.472; H -2.990 0.763 0.073; H -2.247 1.929 1.178"}}, {"species": "BCl(Me-amd)", "name": "chloro(N,N'-dimethylacetamidinato)boron", "formula": "C4H9BClN2", "spin": "doublet", "⟨S²⟩_in_ωB97M-V": 0.755, "starts_relaxed": {"by the learned potential": 24, "by DFT, until clearly higher": 1}, "in_PBE0-D3(BJ)": {"bonds_to_the_centre": [{"ligand": "Cl", "count": 1, "distances_Å": {"B–Cl": 1.746}, "bond_order": 1.15, "relaxed_force_constant_N_per_m": 363, "ligand's_intrinsic_charge_e": -0.1}, {"ligand": "Me-amd", "count": 1, "binds": "by 2 of its 2 possible donor atoms", "distances_Å": {"B–N": [1.436, 1.437]}, "sum_of_those_bonds'_orders": 2.15, "ligand's_intrinsic_charge_e": -0.19}], "angles_degrees": {"Cl–B–N": [134], "N–B–N": [92]}, "centre's_charge_e": {"intrinsic": 0.3, "Bader": 2.13}, "centre's_intrinsic_spin_population": 0.22, "dipole_moment_D": 2.18, "highest_filled_level_eV": -4.65, "orbital_gap_eV": 3.66, "zero_point_energy_kJ_per_mol": 357.9, "entropy_at_298_K_J_per_mol_K": 419, "strongest_harmonic_infrared_bands_[cm⁻¹,km/mol]": [[1120, 135], [1226, 109], [1429, 230], [1543, 134], [3016, 168]], "atoms_Å": "B 0.000 0.000 0.000; Cl -0.085 1.008 -1.423; C -0.436 -2.608 -0.437; N 0.000 -1.418 0.223; C -0.041 -1.129 1.609; C 0.701 -1.863 2.656; N -0.013 0.265 1.413; C 0.349 1.288 2.339; H -1.496 -2.822 -0.258; H 0.147 -3.475 -0.113; H -0.288 -2.491 -1.510; H 0.455 -2.925 2.628; H 1.790 -1.765 2.522; H 0.447 -1.485 3.648; H 0.316 2.251 1.832; H 1.359 1.152 2.743; H -0.352 1.326 3.178"}}, {"species": "Cl", "name": "chlorine atom", "formula": "Cl", "smiles": "[Cl]", "spin": "doublet", "⟨S²⟩_in_ωB97M-V": 0.752}], "run_times": ["search over shapes, conformers and spins, with the learned potential OrbMol-v2, 2 runs (17 to 18 atoms): 61 to 79 s each on 4 vCPUs (AMD EPYC).", "PBE0-D3(BJ) relaxations and vibrations, in the DFT code, 2 runs (17 to 18 atoms): 152 to 173 s each on 8 vCPUs (AMD EPYC).", "single points in four functionals, with PBE0's charges and bond orders, in the DFT code, 2 runs (17 to 18 atoms): 60 to 119 s each on 8 vCPUs (AMD EPYC).", "PBE0-D3(BJ) relaxations and vibrations, in the DFT code (1 atoms): 5 s on 4 vCPUs (Intel Xeon).", "single points in four functionals, with PBE0's charges and bond orders, in the DFT code (1 atoms): 7 s on 4 vCPUs (Intel Xeon).", "CCSD(T) in a triple-zeta basis, and MP2 in a quadruple-zeta one, in the DFT code (18 atoms): 412 s on 16 vCPUs (AMD EPYC).", "CCSD(T) in a triple-zeta basis, and MP2 in a quadruple-zeta one, in the DFT code, in which at least one calculation stopped for want of memory (17 atoms): 79 s on 16 vCPUs (AMD EPYC).", "CCSD(T) in a triple-zeta basis, and MP2 in a quadruple-zeta one, in the DFT code (17 atoms): 494 s on 32 vCPUs (Intel Xeon).", "CCSD(T) in a triple-zeta basis, and MP2 in a quadruple-zeta one, in the DFT code (1 atoms): 4 s on 4 vCPUs (AMD EPYC).", "PBE0-D3(BJ) single points of the two unrelaxed fragments, in the DFT code (17 atoms): 11 s on 4 vCPUs (AMD EPYC)."]}